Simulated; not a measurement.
{"formula": "KNi3(PO4)(P2O7)", "space_group": "P2_1/c", "property": "electric field gradients and quadrupole couplings", "method": {"name": "r²SCAN+U (U = 2.4 eV on Ni)", "program": "our DFT code", "known_error": "In our tests on 74 crystals, none a known magnet or with a U, 83 quadrupole couplings lay typically 10% from the measured ones, but small ones can be far off, and in four salts with nearly degenerate d orbitals Fe's Mössbauer splittings were mostly 1.6 to 3 times too large."}, "notes": ["The gradients are for atoms at rest. Vzz is the tensor's principal value of largest size. A coupling is the size of eQVzz/h, for the isotope's tabulated quadrupole moment Q (Stone, IAEA, INDC(NDS)-0833, 2021). A site's number counts its element's sites in the structure's order.", "The gradients are those of the magnetic state, whose order, uneven filling of the orbitals or slight distortion can give a site a gradient or an asymmetry that the structure's symmetry forbids. Where it makes a site's atoms differ, the largest is given. An NQR line leaves out the hyperfine field of that order, which would split it.", "The remaining notes are on the crystal's structure and ground state.", "In our tests on oxides of divalent Mn or Ni, the gap in r²SCAN with a U was mostly too narrow, by up to 1.8 eV.", "r²SCAN+U can choose the wrong magnetic order, or give one to a crystal that really has none."], "caution": "Some of these results are doubtful; see the notes after them.", "values": {"sites": {"K": {"Vzz_1e21_V_per_m2": 1.39, "asymmetry": 0.61, "Vzz_axis": "at 45° to its shortest bond (to O)", "isotope": "39K", "quadrupole_coupling_size_MHz": 2.02, "highest_NQR_line_MHz": 1.07}, "Ni1": {"Vzz_1e21_V_per_m2": -1.09, "asymmetry": 0.53, "isotope": "61Ni", "quadrupole_coupling_size_MHz": 4.28, "highest_NQR_line_MHz": 2.24}, "Ni2": {"Vzz_1e21_V_per_m2": -3.37, "asymmetry": 0.79, "isotope": "61Ni", "quadrupole_coupling_size_MHz": 13.2, "highest_NQR_line_MHz": 7.25}, "Ni3": {"Vzz_1e21_V_per_m2": 1.31, "asymmetry": 0.69, "isotope": "61Ni", "quadrupole_coupling_size_MHz": 5.13, "highest_NQR_line_MHz": 2.76}, "P1": {"Vzz_1e21_V_per_m2": 6.96, "asymmetry": 0.62}, "P2": {"Vzz_1e21_V_per_m2": 4.36, "asymmetry": 0.89}, "P3": {"Vzz_1e21_V_per_m2": 2.98, "asymmetry": 0.86}, "O1": {"Vzz_1e21_V_per_m2": 9.77, "asymmetry": 0.23, "isotope": "17O", "quadrupole_coupling_size_MHz": 6.05, "highest_NQR_line_MHz": 1.8}, "O2": {"Vzz_1e21_V_per_m2": 9.01, "asymmetry": 0.29, "isotope": "17O", "quadrupole_coupling_size_MHz": 5.58, "highest_NQR_line_MHz": 1.65}, "O3": {"Vzz_1e21_V_per_m2": 12.2, "asymmetry": 0.57, "isotope": "17O", "quadrupole_coupling_size_MHz": 7.58, "highest_NQR_line_MHz": 2.15}, "O4": {"Vzz_1e21_V_per_m2": 9.15, "asymmetry": 0.29, "isotope": "17O", "quadrupole_coupling_size_MHz": 5.67, "highest_NQR_line_MHz": 1.67}, "O5": {"Vzz_1e21_V_per_m2": 9.31, "asymmetry": 0.55, "isotope": "17O", "quadrupole_coupling_size_MHz": 5.76, "highest_NQR_line_MHz": 1.64}, "O6": {"Vzz_1e21_V_per_m2": 7.68, "asymmetry": 0.65, "isotope": "17O", "quadrupole_coupling_size_MHz": 4.75, "highest_NQR_line_MHz": 1.33}, "O7": {"Vzz_1e21_V_per_m2": 9.39, "asymmetry": 0.57, "isotope": "17O", "quadrupole_coupling_size_MHz": 5.81, "highest_NQR_line_MHz": 1.65}, "O8": {"Vzz_1e21_V_per_m2": 9.23, "asymmetry": 0.58, "isotope": "17O", "quadrupole_coupling_size_MHz": 5.71, "highest_NQR_line_MHz": 1.62}, "O9": {"Vzz_1e21_V_per_m2": 8.93, "asymmetry": 0.6, "isotope": "17O", "quadrupole_coupling_size_MHz": 5.53, "highest_NQR_line_MHz": 1.56}, "O10": {"Vzz_1e21_V_per_m2": 9.41, "asymmetry": 0.04, "isotope": "17O", "quadrupole_coupling_size_MHz": 5.83, "highest_NQR_line_MHz": 1.75}, "O11": {"Vzz_1e21_V_per_m2": 7.3, "asymmetry": 0.26, "isotope": "17O", "quadrupole_coupling_size_MHz": 4.52, "highest_NQR_line_MHz": 1.34}}}, "structure": {"cell": {"a": 9.865, "b": 9.395, "c": 10.065, "beta": 119.95}, "sites": [["K", "4e", 0.0836, 0.2365, 0.0824], ["Ni", "4e", 0.2376, 0.6287, 0.8765], ["Ni", "4e", 0.4051, 0.1311, 0.8975], ["Ni", "4e", 0.4148, 0.6311, 0.2361], ["P", "4e", 0.0979, 0.5597, 0.2474], ["P", "4e", 0.2699, 0.5741, 0.5774], ["P", "4e", 0.3969, 0.1623, 0.5687], ["O", "4e", 0.0438, 0.5242, 0.8613], ["O", "4e", 0.0857, 0.7194, 0.2335], ["O", "4e", 0.1262, 0.52, 0.4188], ["O", "4e", 0.2407, 0.5212, 0.7009], ["O", "4e", 0.2483, 0.5085, 0.25], ["O", "4e", 0.2664, 0.2286, 0.4234], ["O", "4e", 0.2706, 0.7364, 0.5635], ["O", "4e", 0.3914, 0.5003, 0.0654], ["O", "4e", 0.4025, 0.2247, 0.715], ["O", "4e", 0.4177, 0.5036, 0.5845], ["O", "4e", 0.4475, 0.7295, 0.916]], "relaxed_in": "r²SCAN+U (U = 2.4 eV on Ni)", "starting_structure": "a measured one from the Crystallography Open Database"}, "ground_state": {"method": "r²SCAN+U", "program": "our DFT code", "energy_above_hull_meV_per_atom": 0, "magnetic_order": "antiferromagnetic", "kind_of_order_is_decided_in_this_method": false}, "notes_on_the_results": {"notes": ["The gradient at Ni1, Ni2 and Ni3 is less sure than the known error says. In our repeats of gradients over 0.3 × 10²¹ V/m² that passed our other checks, our DFT code's and VASP's sizes differed by over a quarter at 17 of 48 sites of Ni and 12 of 44 of Ir, against 4% of all others.", "Where the asymmetry is near 1, Vzz's sign and axis say little.", "The remaining notes are on the crystal's structure and ground state.", "The magnetic order is undecided, since the lowest states are too close to rank with confidence.", "The gap depends on the order: in r²SCAN+U and on the same k-points, another state, with a net moment of 2.0 μB per formula unit, has a gap that is 0.15 eV narrower."]}, "run_times": {"this_property": ["Our DFT code, r²SCAN+U single point with electric field gradients (72 atoms, 64 k-points, spin-polarised): 8.1 min on 16 vCPUs (AMD EPYC)."]}}